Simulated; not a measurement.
{"formula": "MgNi2In2", "space_group": "Pmmn", "property": "orbital make-up of the electronic states", "method": {"name": "r²SCAN, with Löwdin's projections of the states", "program": "our DFT code", "known_error": "In our tests on 61 crystals, our DFT code and VASP agreed within 0.05 eV on a centre and 1 point on a share nine times in ten, but another choice of orbitals often changes a share by 10 to 60% of itself, and typically moves a centre by 0.1 eV, or by 0.3 for an early metal's d and 0.7 for a metal's p."}, "notes": ["Our DFT code projects the states on free atoms' orbitals, made orthogonal by Löwdin's method, and our own script averages over energy, so counts and shares are approximate.", "A shell's centre is the mean energy of the middle 80% of its filled states, over all its element's atoms, and its marks are the means around their 10% and 90% points. Its count includes its share of the bonds, so a formally empty shell has one too.", "Energies are from the Fermi level, and states are counted down to −12 eV, or −17 for In 5s and In 5p. A shell may have gaps between its marks, so its centre is a mean and needn't be a level. Weight in a distant band can pull a mark far out, and the centre too.", "Densities of states are of both spins, and are converged to about 5%, except beside narrow peaks and in dips. Those at the Fermi level are averaged over about 0.1 eV, so beside a steep edge they take in its tail.", "The rest of the states lies in shells that aren't named, such as most elements' outer s, or in no orbital, as between the atoms. Most metals' empty p shells aren't projected on, so their neighbours' counts and shares take in part of that weight.", "These states are calculated without spin–orbit coupling, which would split In 5p."], "caution": "The crystal's structure or ground state is in some doubt; see the notes after the results.", "values": {"filled_shells": {"Ni 3d": {"electrons_per_atom": 9.0, "centre_eV": -1.64, "lower_mark_eV": -2.7, "upper_mark_eV": -0.9}, "In 5s": {"electrons_per_atom": 1.3, "centre_eV": -5.92, "lower_mark_eV": -8.5, "upper_mark_eV": -2.4}, "In 5p": {"electrons_per_atom": 2.5, "centre_eV": -3.09, "lower_mark_eV": -6.8, "upper_mark_eV": -0.6}}, "states_at_the_fermi_level_per_eV_per_atom": 0.51, "mean_states_per_eV_per_atom_in_ranges_from_the_fermi_level": {"−1.5 to 0 eV": 1.37, "−0.3 to 0 eV": 0.56, "0 to 0.3 eV": 0.48, "0 to 1.5 eV": 0.33}, "shares_at_the_fermi_level_percent": {"Ni 3d": 47, "In 5p": 36, "In 5s": 5, "the rest": 12}, "states_at_the_fermi_level_per_eV_per_atom_of_its_element": {"Ni 3d": 0.6, "In 5s": 0.064, "In 5p": 0.45}}, "structure": {"origin_choice": 2, "cell": {"a": 4.314, "b": 4.334, "c": 9.208}, "sites": [["Mg", "2a", 0.25, 0.25, 0.1704], ["Ni", "2b", 0.25, 0.75, 0.0117], ["Ni", "2b", 0.25, 0.75, 0.3296], ["In", "2a", 0.25, 0.25, 0.4985], ["In", "2a", 0.25, 0.25, 0.8323]], "relaxed_in": "r²SCAN", "starting_structure": "a calculated one from the Alexandria database"}, "ground_state": {"method": "r²SCAN", "program": "our DFT code", "energy_above_hull_meV_per_atom": 42, "magnetic_order": "none"}, "notes_on_the_results": {"notes": ["Within 1.5 eV of the Fermi level the density of states, per eV and atom and averaged over about 0.1 eV, is highest (3.85) at −1.40 eV. It stays above half of that from −1.68 to −1.12 eV, which reaches beyond those 1.5 eV. Within 1.5 eV of the Fermi level it is lowest (0.21) at the upper end of that range.", "The remaining notes are on the crystal's structure and ground state.", "Another structure of this formula, one built by analogy with a form of MgPd₂In₂, in space group P-3m1, lies 37 meV per atom below the crystal."]}, "run_times": {"this_property": ["Our DFT code, r²SCAN single point with density of states (10 atoms, 256 k-points, 1,575-point k-mesh for the density of states): 24 s on 16 vCPUs (AMD EPYC)."]}}